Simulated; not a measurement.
{"formula": "PtSn", "space_group": "P6_3/mmc", "property": "relaxed structure and ground state", "method": {"name": "r²SCAN", "program": "dft", "spin_orbit_shift_from": {"band gap": "r²SCAN+SOC", "formation energy": "r²SCAN+SOC"}, "in_general": "The crystal is relaxed with density functional theory in a plane-wave PAW code, using r²SCAN, a meta-GGA functional, with spin. DFT starts from a learned potential's guess (PET-MAD or PET-OMat) where that lies near the starting structure, and from the starting structure too where the guess goes far. A few collinear magnetic orders are tried wherever a moment survives, and the relaxation keeps the starting symmetry unless such an order lowers it. All this is at 0 K, for perfectly ordered crystals, without zero-point energy, spin–orbit coupling, a Hubbard U or long-range dispersion forces.", "caveats": ["Grey tin, the reference for Sn, really lies about 0.02 eV per atom below white tin, the metal (Mehl et al., arXiv:2010.07168), and r²SCAN makes that 0.13. So a metal's formation energy can be about 0.1 eV too high for each Sn atom, as our fit to measured intermetallics also finds, with a wide scatter. That changes its energy above competing phases only as far as elemental Sn is one of those competing phases."]}, "notes": ["Grey tin, the reference for Sn, really lies about 0.02 eV per atom below white tin, the metal (Mehl et al., arXiv:2010.07168), and r²SCAN makes that 0.13. So a metal's formation energy can be about 0.1 eV too high for each Sn atom, as our fit to measured intermetallics also finds, with a wide scatter. That changes its energy above competing phases only as far as elemental Sn is one of those competing phases."], "structure": {"cell": {"a": 4.137, "c": 5.475}, "sites": [["Pt", "2a", 0, 0, 0], ["Sn", "2c", "1/3", "2/3", 0.25]], "relaxed_in": "r²SCAN", "starting_structure": "a measured one from the Crystallography Open Database", "before_relaxation": {"space_group": "P6_3/mmc", "cell": {"a": 4.108, "c": 5.45}, "sites": [["Pt", "2a", 0, 0, 0], ["Sn", "2c", "1/3", "2/3", 0.25]]}}, "values": {"volume_Å3_per_atom": 20.29, "density_g_per_cm3": 12.84, "formation_energy_eV_per_atom": -0.607, "cohesive_energy_eV_per_atom": 5.08, "band_gap_eV": 0.0, "formation_energy_with_spin_orbit_eV_per_atom": -0.572, "band_gap_with_spin_orbit_eV": 0.0, "magnetic_order": "none"}, "measured": ["Measured at an unlisted temperature: a = 4.108 Å and c = 5.450 Å (Durussel et al., Journal of Alloys and Compounds 215, 175, 1994; COD 1539840). The relaxed volume is 1.9% larger."], "notes_on_the_results": {"notes": ["Relaxed PtSn: space group P6_3/mmc, 4 atoms in the primitive cell, 20.29 Å³ per atom, 12.84 g/cm³", "Neighbours: Pt has 2 Pt at 2.74 Å and 6 Sn at 2.75 Å. Sn has 6 Pt at 2.75 Å. The shortest Sn–Sn distance is 3.63 Å.", "Formation energy: −0.607 eV per atom, from fcc Pt (space group Fm-3m) and grey Sn (space group Fd-3m).", "Magnetism: no moments. No lower state came from starting with parallel spins.", "Band gap (r²SCAN): none, so it is a metal. The density of states at the Fermi level, averaged over about 0.1 eV, is 0.34 per eV per atom.", "In r²SCAN it is a metal with spin–orbit coupling and without it. The coupling raises the density of states at the Fermi level by 0.01 per eV per atom, to 0.35.", "In r²SCAN the coupling raises the formation energy by 0.035 eV per atom, to −0.572."]}, "run_times": {"this_calculation": ["r²SCAN single point, 4 runs (4 atoms): from 3 s (180 k-points, spin-polarised) to 4 s (567 k-points, spin-polarised, light settings) on 4 vCPUs (AMD EPYC), summing to 14 s.", "r²SCAN relaxation (4 atoms, 567 k-points, 5 steps): 5 s on 4 vCPUs (AMD EPYC).", "r²SCAN relaxation (4 atoms, 3,072 k-points, 4 steps): 6 s on 16 vCPUs (AMD EPYC).", "r²SCAN single point with band energies (4 atoms, 700 k-points, bands at 218 k-points): 7 s on 4 vCPUs (AMD EPYC).", "r²SCAN single point with density of states (4 atoms, 2,156 k-points): 7 s on 4 vCPUs (AMD EPYC).", "r²SCAN+SOC single point with density of states (4 atoms, 2,156 k-points): 8 s on 16 vCPUs (AMD EPYC).", "Together these used 5.9 vCPU-minutes."]}}